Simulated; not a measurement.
{"formula": "La11Fe4Ga9", "space_group": "Cmmm", "property": "orbital make-up of the electronic states", "method": {"name": "r²SCAN, with Löwdin's projections of the states", "program": "our DFT code", "known_error": "In our tests on 61 crystals, our DFT code and VASP agreed within 0.05 eV on a centre and 1 point on a share nine times in ten, but another choice of orbitals often changes a share by 10 to 60% of itself, and typically moves a centre by 0.1 eV, or by 0.3 for an early metal's d and 0.7 for a metal's p."}, "notes": ["Our DFT code projects the states on free atoms' orbitals, made orthogonal by Löwdin's method, and our own script averages over energy, so counts and shares are approximate.", "A shell's centre is the mean energy of the middle 80% of its filled states, over all its element's atoms, and its marks are the means around their 10% and 90% points. Its count includes its share of the bonds, so a formally empty shell has one too.", "Energies are from the Fermi level, and states are counted down to −12 eV, or −17 for La 5d, Ga 4s and Ga 4p. A shell may have gaps between its marks, so its centre is a mean and needn't be a level. Weight in a distant band can pull a mark far out, and the centre too.", "Densities of states are of both spins, and are converged to about 5%, except beside narrow peaks and in dips. Those at the Fermi level are averaged over about 0.1 eV, so beside a steep edge they take in its tail.", "The rest of the states lies in shells that aren't named, such as most elements' outer s, or in no orbital, as between the atoms. Most metals' empty p shells aren't projected on, so their neighbours' counts and shares take in part of that weight.", "The d shell of La is wide enough to take in part of the neighbours' states, so its weight in the filled states and at the Fermi level can be too high.", "The f shell of La is empty in the free atom, so its count is mixed in from other states, and its weight in the filled states and at the Fermi level depends much on the projection.", "The remaining notes are on the crystal's structure and ground state.", "r²SCAN puts the magnetic metals Cr, Fe and Co too low in energy beside many of their compounds, so one that has been made can seem unstable, most of all where that element is among its competing phases.", "r²SCAN can give a metal moments that are too large, or that the real one lacks, and can choose the wrong order."], "values": {"filled_shells": {"La 5d": {"electrons_per_atom": 2.3, "centre_eV": -1.89, "lower_mark_eV": -5.5, "upper_mark_eV": -0.4}, "La 4f": {"electrons_per_atom": 0.2, "centre_eV": -1.12, "lower_mark_eV": -3.4, "upper_mark_eV": -0.2}, "Fe 3d": {"electrons_per_atom": 6.7, "centre_eV": -2.14, "lower_mark_eV": -3.1, "upper_mark_eV": -0.5}, "Ga 4s": {"electrons_per_atom": 1.2, "centre_eV": -6.02, "lower_mark_eV": -7.1, "upper_mark_eV": -4.0}, "Ga 4p": {"electrons_per_atom": 2.1, "centre_eV": -1.64, "lower_mark_eV": -4.3, "upper_mark_eV": -0.5}}, "states_at_the_fermi_level_per_eV_per_atom": 0.75, "mean_states_per_eV_per_atom_in_ranges_from_the_fermi_level": {"−1.5 to 0 eV": 0.92, "−0.3 to 0 eV": 0.69, "0 to 0.3 eV": 0.68, "0 to 1.5 eV": 0.89}, "shares_at_the_fermi_level_percent": {"La 5d": 39, "Fe 3d": 24, "Ga 4p": 22, "La 4f": 7, "Ga 4s": 1, "the rest": 6}, "states_at_the_fermi_level_per_eV_per_atom_of_its_element": {"La 5d": 0.64, "La 4f": 0.11, "Fe 3d": 1.09, "Ga 4s": 0.024, "Ga 4p": 0.45}}, "structure": {"cell": {"a": 14.159, "b": 21.325, "c": 3.916}, "sites": [["La", "2a", 0, 0, 0], ["La", "4g", 0.3106, 0, 0], ["La", "4i", 0, 0.1689, 0], ["La", "4i", 0, 0.3758, 0], ["La", "8p", 0.238, 0.1731, 0], ["Fe", "8q", 0.1586, 0.3956, 0.5], ["Ga", "2c", 0.5, 0, 0.5], ["Ga", "8q", 0.0981, 0.2733, 0.5], ["Ga", "8q", 0.1554, 0.0677, 0.5]], "relaxed_in": "r²SCAN", "starting_structure": "a guess, made by putting other elements into a known structure and scaling its cell"}, "ground_state": {"method": "r²SCAN", "program": "our DFT code", "energy_above_hull_meV_per_atom": 185, "magnetic_order": "antiferromagnetic"}, "notes_on_the_results": {"notes": ["Within 1.5 eV of the Fermi level the density of states, per eV and atom and averaged over about 0.1 eV, is highest (1.14) at the upper end of that range. Within 1.5 eV of the Fermi level it is lowest (0.64) at +0.25 eV."]}, "run_times": {"this_property": ["Our DFT code, r²SCAN single point with density of states (24 atoms, 81 k-points, 612-point k-mesh for the density of states, spin-polarised): 10 min on 16 vCPUs (Intel Xeon)."]}}